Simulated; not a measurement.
{"formula": "Sr2CrSnO6", "space_group": "C2/m", "property": "orbital make-up of the electronic states", "method": {"name": "r²SCAN+U (U = 1 eV on Cr), with Löwdin's projections of the states", "program": "our DFT code", "known_error": "In our tests on eleven compounds of Cr to Ni, VASP's U, which acts on other orbitals than our DFT code's, gave the d states 1 to 9 points more of the valence edge, in one made the lowest empty state another band's, and moved the d states' centre up by up to 0.4 eV and the anion's p down by up to 0.6 in the five where those were compared, while another choice of orbitals often changes a share by 10 to 60% of itself."}, "notes": ["Our DFT code projects the states on free atoms' orbitals, made orthogonal by Löwdin's method, and our own script averages over energy, so counts and shares are approximate.", "A shell's centre is the mean energy of the middle 80% of its filled states, over all its element's atoms, and its marks are the means around their 10% and 90% points. Its count includes its share of the bonds, so a formally empty shell has one too.", "What a shell has below the lowest energy that is counted, as in the 2s bands of N, O and F, is left out, so its count can be short.", "Energies are from the valence-band top, and states are counted down to −12 eV, or −17 for Sn 5s. A shell may have gaps between its marks, so its centre is a mean and needn't be a level. Weight in a distant band can pull a mark far out, and the centre too.", "The U lowers the filled states of the shell that it acts on and raises the empty ones, so these figures depend on its size.", "The shares of the highest filled and the lowest empty state are means over any states that are degenerate with them. Those within 0.3 eV can differ, since a flatter band nearby can outweigh that state.", "The rest of the states lies in shells that aren't named, such as most elements' outer s, or in no orbital, as between the atoms. Most metals' empty p shells aren't projected on, so their neighbours' counts and shares take in part of that weight.", "The empty d shell of Sr is projected on for the shares, and not for the counts.", "The d shell of Sr is wide enough to take in part of the neighbours' states, so its weight in the filled states can be too high.", "These states are calculated without spin–orbit coupling, which would split Sn 5p.", "The remaining notes are on the crystal's structure and ground state.", "r²SCAN+U can choose the wrong magnetic order, or give one to a crystal that really has none.", "With a U, an order of the d orbitals can distort a crystal far more than it really does."], "caution": "The crystal's structure or ground state is in some doubt; see the notes after the results.", "values": {"filled_shells": {"Cr 3d": {"electrons_per_atom": 3.9, "centre_eV": -3.31, "lower_mark_eV": -5.2, "upper_mark_eV": -0.4}, "Sn 5s": {"electrons_per_atom": 0.6, "centre_eV": -7.38, "lower_mark_eV": -7.7, "upper_mark_eV": -6.2}, "Sn 5p": {"electrons_per_atom": 0.9, "centre_eV": -4.68, "lower_mark_eV": -5.6, "upper_mark_eV": -2.1}, "O 2p": {"electrons_per_atom": 5.1, "centre_eV": -2.64, "lower_mark_eV": -5.3, "upper_mark_eV": -1.0}}, "shares_within_0.3_eV_of_the_valence_band_top_percent": {"O 2p": 53, "Cr 3d": 41, "Sr 4d": 3, "the rest": 3}, "shares_within_0.3_eV_of_the_conduction_band_bottom_percent": {"Cr 3d": 67, "O 2p": 25, "Sr 4d": 3, "the rest": 4}, "shares_of_the_highest_filled_state_percent": {"O 2p": 55, "Cr 3d": 40, "Sr 4d": 2, "the rest": 2}, "shares_of_the_lowest_empty_state_percent": {"Cr 3d": 73, "O 2p": 16, "Sr 4d": 6, "the rest": 4}, "other_spins_edge_below_the_valence_band_top_eV": 0.6, "other_spins_edge_above_the_conduction_band_bottom_eV": 1.6, "top_and_bottom_have_opposite_spins": false}, "structure": {"cell": {"a": 9.666, "b": 5.528, "c": 5.58, "beta": 124.83}, "sites": [["Sr", "4i", 0.2509, 0, 0.7535], ["Cr", "2a", 0, 0, 0], ["Sn", "2d", 0, 0.5, 0.5], ["O", "4i", 0.2466, 0, 0.298], ["O", "8j", 0.0268, 0.241, 0.7879]], "relaxed_in": "r²SCAN+U (U = 1 eV on Cr)", "starting_structure": "a calculated one from the Alexandria database"}, "ground_state": {"method": "r²SCAN+U", "program": "our DFT code", "energy_above_hull_meV_per_atom": 51, "magnetic_order": "ferromagnetic"}, "notes_on_the_results": {"notes": ["The remaining notes are on the crystal's structure and ground state.", "The crystal's relaxation began in space group Fm-3m with 10 atoms in the primitive cell, and didn't keep that symmetry.", "The electrons with a U may settle in several states, and this is the lowest that a search found in this cell.", "In our tests on oxides of tetravalent or pentavalent Cr, so narrow a gap in r²SCAN with a U was typically a quarter of HSE06's. So it may be several times too narrow, though the only one that we could set against measurement was too wide."]}, "run_times": {"this_property": ["Our DFT code, r²SCAN+U single point with density of states, 2 runs (20 atoms, 6×6×6 k-mesh, 12×12×12 k-mesh for the density of states, spin-polarised): 5.8 to 18 min each on 16 vCPUs (AMD EPYC).", "Of these, the runs added for the analysis of the shells (methods run: r²SCAN+U) used 94 vCPU-minutes.", "Of these, the runs added for the analysis of the band edges (methods run: r²SCAN+U) used 4.7 vCPU-hours.", "A calculation may also rest on runs that weren't added for it."]}}